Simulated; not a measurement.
{"formula": "NaI", "space_group": "Fm-3m", "property": "the elastic constants, and the bulk, shear and Young's moduli", "method": {"name": "small strains, starting from the crystal as relaxed in vdW-DF2", "program": "VASP 6.6.1", "run_in": "vdW-DF2", "as_run": ["VASP strained the relaxed crystal, in vdW-DF2."], "in_general": "The cell is strained slightly along each independent direction, its atoms are relaxed, and the elastic constants are read from the stresses, in the ground state's own method and magnetic order. The moduli are Hill's means for a dense polycrystal at 0 K. They say how a perfect crystal gives at first, and nothing of when it yields or breaks. Our DFT code, VASP or ABINIT gives the forces and stresses, and our own scripts fit the constants to them. Outside our DFT code they also relax the atoms, and they correct VASP's stress for its cutoff."}, "notes": ["VASP strained the relaxed crystal, in vdW-DF2."], "structure": {"cell": {"a": 6.571}, "sites": [["Na", "4a", 0, 0, 0], ["I", "4b", 0.5, 0.5, 0.5]], "relaxed_in": "vdW-DF2", "starting_structure": "a measured one from the Crystallography Open Database"}, "values": {"bulk_modulus_in_GPa": 16, "shear_modulus_in_GPa": 9, "Young's_modulus_in_GPa": 23}, "notes_on_the_results": {"notes": ["Elastic constants in GPa (atoms relaxed under strains of about 1%): C₁₁ = 31.7, C₁₂ = 8.8, C₄₄ = 7.9.", "A polycrystal, by Hill's mean: bulk modulus 16.4 GPa, shear modulus 9.2 GPa, Young's modulus 23.2 GPa, Poisson's ratio 0.26."]}, "run_times": {"this_calculation": ["The learned potential PET-OMat, finite-difference Hessian to precondition DFT's relaxation, 2 runs (2 atoms): 1 s each on 4 vCPUs (AMD EPYC).", "VASP, vdW-DF2 relaxation in a fixed cell for the elastic constants, 2 runs (2 atoms, 7×7×7 k-mesh, 1 step): 16 s each on 16 vCPUs.", "Together these used 8.7 vCPU-minutes."]}}